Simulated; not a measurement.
{"material": "amorphous Dy₀.₇Ta₀.₃O₁.₅₄N₀.₁₇ on GaAs", "family": "amorphous insulators on silicon, germanium and other cubic channels", "design": {"channel": "GaAs", "host": "Dy", "guest": "Ta", "share": 0.3, "nitrogen": 0.1}, "what": "one periodic stack of amorphous Dy₀.₇Ta₀.₃O₁.₅₄N₀.₁₇ and GaAs(001), with two interfaces", "formula": "Dy33Ga48Ta14As40N9O83", "method": "A stack is periodic, with two abrupt interfaces on GaAs(001), and has no native oxide, interlayer, hydrogen or fixed charge. Both of the channel's faces end in Ga. The insulator has just enough extra anions to take the electrons of the faces' cut bonds. The insulator was melted and quenched between the faces by the learned potential PET-MAD, with every mass set to 25 u, under restraints that keep the channel whole, its back bonds free of anions, the anions apart and the film unpolarised. Then r²SCAN relaxed it for up to about eight steps at one k-point, with the channel's inner planes held, and lined up the two sides by the potentials at their atoms. The insulator's edges are medians over 6 cells of the glass alone, which PET-MAD quenched and r²SCAN relaxed. They are from PBE0 with 1/ε∞ of exact exchange, in one snapshot of PET-MAD's zero-point and 300 K vibrations. The channel's edges are HSE06's at r²SCAN's lattice, with the valence edge raised as spin–orbit coupling raises r²SCAN's. The code is our DFT code, but for the channel's lattice and spin–orbit shift and the glass's ε∞, which are VASP's.", "check_against_measurements": {"summary": "This method failed its check, against internal photoemission from one group on 12 channels and photoemission from seven groups on silicon. Between channels, a change in the insulator's conduction edge over the channel's valence edge was 0.68 eV off (root mean square), where 0.5 was allowed and predicting no change gives 0.70. A change of insulator was 0.69 eV off for electrons, against 0.64, and 0.87 for holes, against 0.92. Without silica, both were about twice as far off as predicting no change. Against internal photoemission, the conduction edges of insulators other than silica lay 0.5 eV too low on silicon, on average, and 0.5 eV too high on germanium. Barriers for holes were 0.7 eV too high on average, and Al₂O₃'s and HfO₂'s on silicon 0.9 to 2.3 eV too high. Nine of the alloy channels weren't compared, SiGe among them. The channel's gap, which the barrier for electrons subtracts, is unchecked, as are the density, the permittivity and the bonds.", "properties": {}}, "known_limit": "Where our DFT code holds a lanthanide's 4f shell in the core, it uses pslibrary's PAW files with an added f projector. That projector was set by agreement with VASP, so a repeat in VASP isn't wholly independent.", "caveats": ["The potential feels no long-range field, and it sets where the ions near the interface end up, and so the interface's dipole. Melting eight pairs again in r²SCAN moved their mean barriers by up to 0.7 eV, and the standard errors leave that out.", "A stack has a gap if r²SCAN gives it over 0.3 eV at its one k-point. The others are averaged in, and the mean is unsound if they are the majority.", "The learned potential treated Dy as Y. DFT has Dy with its 4f shell in the core, so the edges leave out any 4f levels.", "By our own rule, a cell is partly crystallised if its cations' strongest Bragg peak is over half a perfect crystal's. Glassy ones have 0.15 to 0.4 of it, and some lie between.", "The hybrid's gaps of these glasses can miss those of real films by about 2 eV either way. Silica's is 9.9 eV against a measured 8.9 (Afanas'ev and Stesmans, 2000)."], "this_stack": {"electron_barrier_ev": 1.638, "hole_barrier_ev": 2.424, "r2scan_gap_at_one_k_point_ev": 1.785}, "mean_of_all_stacks": {"electron_barrier_ev": 1.532, "hole_barrier_ev": 2.531, "percent_with_a_gap": 100.0}, "partly_crystallised": false, "strongest_bragg_peak_of_the_cations": 0.285, "mean_atom_of_the_channel_faces": {"bonds_to_insulator_anions": 2.062, "bonds_to_insulator_cations": 0.0, "bonds_along_the_face": 0.0, "share_with_under_four_bonds": 0.0}, "largest_force_left_ev_angstrom": 0.108, "quench_ps": 13.8, "structure_from_learned_potential": {"lattice_angstrom": [[11.336, 0.0, 0.0], [0.0, 11.336, 0.0], [0.0, 0.0, 31.552]], "sites_fractional": [["Ga", 0.0415, 0.005, 0.4476], ["Ga", 0.2233, 0.24, 0.4508], ["Ga", 0.9739, 0.4774, 0.4505], ["Ga", 0.2682, 0.785, 0.456], ["Ga", 0.4751, 0.9892, 0.4483], ["Ga", 0.7857, 0.258, 0.4544], ["Ga", 0.5554, 0.516, 0.4586], ["Ga", 0.7467, 0.7596, 0.4451], ["As", 0.1187, 0.3779, 0.4045], ["As", 0.3698, 0.1338, 0.4059], ["As", 0.1428, 0.8732, 0.4014], ["As", 0.3801, 0.6195, 0.4154], ["As", 0.6386, 0.3705, 0.409], ["As", 0.8856, 0.1176, 0.4073], ["As", 0.6209, 0.8854, 0.4033], ["As", 0.8805, 0.6308, 0.406], ["Ga", 0.9981, 0.2479, 0.3594], ["Ga", 0.2568, 0.007, 0.3578], ["Ga", 0.0052, 0.7514, 0.3594], ["Ga", 0.2538, 0.5049, 0.3622], ["Ga", 0.5034, 0.2544, 0.3616], ["Ga", 0.7525, 0.0053, 0.3597], ["Ga", 0.4984, 0.7465, 0.3621], ["Ga", 0.7517, 0.5013, 0.3608], ["As", 0.125, 0.125, 0.3144], ["As", 0.375, 0.375, 0.3144], ["As", 0.125, 0.625, 0.3144], ["As", 0.375, 0.875, 0.3144], ["As", 0.625, 0.125, 0.3144], ["As", 0.875, 0.375, 0.3144], ["As", 0.625, 0.625, 0.3144], ["As", 0.875, 0.875, 0.3144], ["Ga", 0.0, 0.0, 0.2695], ["Ga", 0.25, 0.25, 0.2695], ["Ga", 0.0, 0.5, 0.2695], ["Ga", 0.25, 0.75, 0.2695], ["Ga", 0.5, 0.0, 0.2695], ["Ga", 0.75, 0.25, 0.2695], ["Ga", 0.5, 0.5, 0.2695], ["Ga", 0.75, 0.75, 0.2695], ["As", 0.125, 0.375, 0.2246], ["As", 0.375, 0.125, 0.2246], ["As", 0.125, 0.875, 0.2246], ["As", 0.375, 0.625, 0.2246], ["As", 0.625, 0.375, 0.2246], ["As", 0.875, 0.125, 0.2246], ["As", 0.625, 0.875, 0.2246], ["As", 0.875, 0.625, 0.2246], ["Ga", 0.0, 0.25, 0.1796], ["Ga", 0.25, 0.0, 0.1796], ["Ga", 0.0, 0.75, 0.1796], ["Ga", 0.25, 0.5, 0.1796], ["Ga", 0.5, 0.25, 0.1796], ["Ga", 0.75, 0.0, 0.1796], ["Ga", 0.5, 0.75, 0.1796], ["Ga", 0.75, 0.5, 0.1796], ["As", 0.125, 0.125, 0.1347], ["As", 0.375, 0.375, 0.1347], ["As", 0.125, 0.625, 0.1347], ["As", 0.375, 0.875, 0.1347], ["As", 0.625, 0.125, 0.1347], ["As", 0.875, 0.375, 0.1347], ["As", 0.625, 0.625, 0.1347], ["As", 0.875, 0.875, 0.1347], ["Ga", 0.9935, 0.0046, 0.0887], ["Ga", 0.2464, 0.2558, 0.0902], ["Ga", 0.9924, 0.5054, 0.0888], ["Ga", 0.2518, 0.7538, 0.0918], ["Ga", 0.5039, 0.9924, 0.0882], ["Ga", 0.7526, 0.25, 0.086], ["Ga", 0.4981, 0.4991, 0.0904], ["Ga", 0.7388, 0.7631, 0.0857], ["As", 0.1205, 0.3818, 0.0442], ["As", 0.3707, 0.1225, 0.049], ["As", 0.1316, 0.883, 0.048], ["As", 0.3704, 0.6262, 0.0467], ["As", 0.6224, 0.3849, 0.0412], ["As", 0.8757, 0.1234, 0.036], ["As", 0.6183, 0.8847, 0.0347], ["As", 0.8741, 0.6405, 0.0419], ["Ga", 0.028, 0.2406, 0.9956], ["Ga", 0.2331, 0.021, 0.0005], ["Ga", 0.0337, 0.7457, 0.0022], ["Ga", 0.2241, 0.5317, 0.0027], ["Ga", 0.5002, 0.2347, 0.0049], ["Ga", 0.7524, 0.0324, 0.9758], ["Ga", 0.4951, 0.7248, 0.9953], ["Ga", 0.7239, 0.5452, 0.998], ["N", 0.2965, 0.4198, 0.875], ["O", 0.5729, 0.5188, 0.7337], ["Dy", 0.9467, 0.1829, 0.8897], ["O", 0.0321, 0.953, 0.7192], ["Ta", 0.6016, 0.3926, 0.6923], ["Dy", 0.1541, 0.6061, 0.6201], ["O", 0.1239, 0.1289, 0.4742], ["O", 0.6099, 0.1318, 0.9741], ["O", 0.452, 0.4232, 0.6631], ["O", 0.2315, 0.4154, 0.7012], ["Dy", 0.4352, 0.974, 0.545], ["Dy", 0.938, 0.6649, 0.8245], ["Dy", 0.9165, 0.9164, 0.6181], ["O", 0.4043, 0.7031, 0.9426], ["O", 0.2006, 0.4344, 0.7839], ["Dy", 0.6937, 0.295, 0.9311], ["O", 0.8142, 0.1497, 0.937], ["Ta", 0.3782, 0.548, 0.9094], ["Ta", 0.8538, 0.2221, 0.7206], ["Dy", 0.2818, 0.2869, 0.563], ["N", 0.0019, 0.4645, 0.6013], ["Dy", 0.9256, 0.9896, 0.8037], ["O", 0.7802, 0.8943, 0.9438], ["Dy", 0.0071, 0.2489, 0.6263], ["Dy", 0.7759, 0.3533, 0.8123], ["Dy", 0.0119, 0.7521, 0.7224], ["O", 0.1522, 0.1463, 0.975], ["Ta", 0.3118, 0.2852, 0.6776], ["N", 0.5369, 0.5152, 0.8893], ["O", 0.8739, 0.3785, 0.4793], ["N", 0.25, 0.1496, 0.7113], ["O", 0.334, 0.6557, 0.6397], ["Ta", 0.5717, 0.5568, 0.8313], ["Dy", 0.3961, 0.7824, 0.6876], ["O", 0.3093, 0.9511, 0.9553], ["O", 0.3719, 0.8906, 0.4804], ["O", 0.1329, 0.1742, 0.8695], ["O", 0.4105, 0.5567, 0.8075], ["Dy", 0.9936, 0.7415, 0.524], ["O", 0.3443, 0.1472, 0.8844], ["O", 0.2734, 0.3348, 0.4947], ["O", 0.6295, 0.6556, 0.9699], ["O", 0.8821, 0.0108, 0.5616], ["Dy", 0.4411, 0.294, 0.8485], ["O", 0.9605, 0.3251, 0.6882], ["O", 0.6341, 0.6568, 0.4659], ["Ta", 0.1809, 0.0125, 0.7357], ["Ta", 0.1952, 0.5199, 0.8341], ["Dy", 0.7529, 0.9505, 0.7033], ["O", 0.0352, 0.8534, 0.9564], ["O", 0.2735, 0.0809, 0.5626], ["O", 0.482, 0.8447, 0.7573], ["O", 0.9134, 0.5929, 0.7519], ["O", 0.7677, 0.7725, 0.5988], ["Dy", 0.0477, 0.4522, 0.7299], ["Dy", 0.7232, 0.9995, 0.525], ["O", 0.5837, 0.3832, 0.8149], ["Dy", 0.2367, 0.2774, 0.926], ["O", 0.5855, 0.9587, 0.8968], ["Ta", 0.9322, 0.4213, 0.5498], ["O", 0.566, 0.6602, 0.5925], ["N", 0.5706, 0.0341, 0.8057], ["O", 0.5387, 0.0507, 0.4963], ["O", 0.0393, 0.499, 0.854], ["Dy", 0.251, 0.0457, 0.6329], ["O", 0.8622, 0.1194, 0.6714], ["O", 0.2652, 0.5036, 0.5673], ["O", 0.8511, 0.5869, 0.5487], ["O", 0.04, 0.519, 0.5045], ["O", 0.5715, 0.4819, 0.5161], ["Ta", 0.6075, 0.8576, 0.7961], ["O", 0.2523, 0.9151, 0.6892], ["O", 0.7972, 0.8091, 0.4986], ["O", 0.9257, 0.3062, 0.7685], ["O", 0.7163, 0.4995, 0.6696], ["O", 0.954, 0.9885, 0.8766], ["O", 0.6983, 0.9665, 0.6342], ["O", 0.7214, 0.8139, 0.7556], ["O", 0.0562, 0.6006, 0.6806], ["O", 0.9625, 0.8149, 0.7866], ["Dy", 0.9403, 0.4849, 0.9173], ["O", 0.0306, 0.3222, 0.9404], ["O", 0.7885, 0.4532, 0.9563], ["Dy", 0.4371, 0.5231, 0.6017], ["O", 0.2664, 0.9232, 0.8588], ["O", 0.0262, 0.9233, 0.4978], ["O", 0.7107, 0.3037, 0.7317], ["N", 0.0505, 0.757, 0.8788], ["O", 0.0661, 0.0525, 0.6146], ["O", 0.825, 0.0783, 0.7518], ["O", 0.0275, 0.2661, 0.5538], ["Dy", 0.7298, 0.641, 0.7209], ["O", 0.4616, 0.9203, 0.6202], ["Ta", 0.6654, 0.0575, 0.8537], ["O", 0.8279, 0.7038, 0.8924], ["O", 0.5968, 0.7633, 0.6734], ["Ta", 0.6084, 0.8161, 0.615], ["O", 0.4195, 0.2509, 0.9541], ["O", 0.748, 0.9096, 0.8376], ["O", 0.6372, 0.2562, 0.6516], ["Ta", 0.2389, 0.0778, 0.8368], ["N", 0.0213, 0.7484, 0.5953], ["O", 0.7903, 0.3578, 0.5704], ["Dy", 0.3706, 0.4965, 0.7426], ["O", 0.8039, 0.1501, 0.8375], ["O", 0.1074, 0.0661, 0.794], ["O", 0.4551, 0.3388, 0.5772], ["O", 0.308, 0.4678, 0.9572], ["O", 0.4186, 0.1515, 0.6473], ["O", 0.2886, 0.6532, 0.8726], ["O", 0.1847, 0.7131, 0.4987], ["Dy", 0.0621, 0.0731, 0.541], ["Dy", 0.2183, 0.8053, 0.9154], ["Dy", 0.2315, 0.5262, 0.5011], ["Dy", 0.4519, 0.1042, 0.7492], ["Ta", 0.937, 0.8433, 0.9069], ["O", 0.1219, 0.6311, 0.973], ["O", 0.1585, 0.6613, 0.8033], ["O", 0.46, 0.2916, 0.7251], ["Ta", 0.5778, 0.1065, 0.6392], ["O", 0.7404, 0.5537, 0.8177], ["O", 0.7306, 0.1859, 0.5017], ["O", 0.3457, 0.1768, 0.8047], ["O", 0.5952, 0.8604, 0.552], ["O", 0.8556, 0.7778, 0.6821], ["Dy", 0.3306, 0.7627, 0.8013], ["O", 0.8366, 0.3541, 0.8805], ["O", 0.5912, 0.1984, 0.8813], ["O", 0.59, 0.1101, 0.5778], ["N", 0.5585, 0.7359, 0.8351], ["O", 0.5832, 0.0476, 0.6996], ["O", 0.3205, 0.6779, 0.7372], ["Dy", 0.6234, 0.2991, 0.5453], ["Dy", 0.6795, 0.6674, 0.5339], ["Dy", 0.8796, 0.6213, 0.6216], ["O", 0.2961, 0.9589, 0.7757], ["Dy", 0.6545, 0.7724, 0.9092], ["Dy", 0.4562, 0.0632, 0.9313], ["N", 0.2101, 0.2594, 0.631]]}, "structure_after_r2scan": {"lattice_angstrom": [[11.336, 0.0, 0.0], [0.0, 11.336, 0.0], [0.0, 0.0, 31.552]], "sites_fractional": [["Ga", 0.0419, 0.9994, 0.4478], ["Ga", 0.2213, 0.2351, 0.4506], ["Ga", 0.9741, 0.4716, 0.4507], ["Ga", 0.2678, 0.7772, 0.4549], ["Ga", 0.4732, 0.9838, 0.4485], ["Ga", 0.7853, 0.2521, 0.4542], ["Ga", 0.557, 0.5089, 0.4588], ["Ga", 0.7442, 0.7532, 0.4452], ["As", 0.1189, 0.3749, 0.4043], ["As", 0.3696, 0.1304, 0.4062], ["As", 0.1429, 0.8697, 0.4008], ["As", 0.3822, 0.6149, 0.4147], ["As", 0.6396, 0.3659, 0.4085], ["As", 0.8867, 0.1134, 0.4072], ["As", 0.6212, 0.883, 0.4035], ["As", 0.8811, 0.627, 0.4063], ["Ga", 0.9972, 0.2461, 0.3595], ["Ga", 0.2558, 0.0057, 0.358], ["Ga", 0.0037, 0.75, 0.3595], ["Ga", 0.2537, 0.5036, 0.3625], ["Ga", 0.5021, 0.2525, 0.3617], ["Ga", 0.752, 0.004, 0.3598], ["Ga", 0.498, 0.745, 0.3622], ["Ga", 0.7513, 0.4998, 0.361], ["As", 0.125, 0.125, 0.3144], ["As", 0.375, 0.375, 0.3144], ["As", 0.125, 0.625, 0.3144], ["As", 0.375, 0.875, 0.3144], ["As", 0.625, 0.125, 0.3144], ["As", 0.875, 0.375, 0.3144], ["As", 0.625, 0.625, 0.3144], ["As", 0.875, 0.875, 0.3144], ["Ga", 0.0, 0.0, 0.2695], ["Ga", 0.25, 0.25, 0.2695], ["Ga", 0.0, 0.5, 0.2695], ["Ga", 0.25, 0.75, 0.2695], ["Ga", 0.5, 0.0, 0.2695], ["Ga", 0.75, 0.25, 0.2695], ["Ga", 0.5, 0.5, 0.2695], ["Ga", 0.75, 0.75, 0.2695], ["As", 0.125, 0.375, 0.2246], ["As", 0.375, 0.125, 0.2246], ["As", 0.125, 0.875, 0.2246], ["As", 0.375, 0.625, 0.2246], ["As", 0.625, 0.375, 0.2246], ["As", 0.875, 0.125, 0.2246], ["As", 0.625, 0.875, 0.2246], ["As", 0.875, 0.625, 0.2246], ["Ga", 0.0, 0.25, 0.1796], ["Ga", 0.25, 0.0, 0.1796], ["Ga", 0.0, 0.75, 0.1796], ["Ga", 0.25, 0.5, 0.1796], ["Ga", 0.5, 0.25, 0.1796], ["Ga", 0.75, 0.0, 0.1796], ["Ga", 0.5, 0.75, 0.1796], ["Ga", 0.75, 0.5, 0.1796], ["As", 0.125, 0.125, 0.1347], ["As", 0.375, 0.375, 0.1347], ["As", 0.125, 0.625, 0.1347], ["As", 0.375, 0.875, 0.1347], ["As", 0.625, 0.125, 0.1347], ["As", 0.875, 0.375, 0.1347], ["As", 0.625, 0.625, 0.1347], ["As", 0.875, 0.875, 0.1347], ["Ga", 0.9922, 0.0058, 0.0886], ["Ga", 0.2462, 0.2555, 0.0902], ["Ga", 0.9924, 0.505, 0.0886], ["Ga", 0.251, 0.7545, 0.0917], ["Ga", 0.5039, 0.9928, 0.0881], ["Ga", 0.7521, 0.2502, 0.0858], ["Ga", 0.4976, 0.4992, 0.0902], ["Ga", 0.74, 0.7619, 0.0854], ["As", 0.1206, 0.381, 0.044], ["As", 0.3677, 0.1203, 0.049], ["As", 0.1298, 0.8828, 0.0482], ["As", 0.3695, 0.6262, 0.0467], ["As", 0.6197, 0.3829, 0.041], ["As", 0.8735, 0.123, 0.0361], ["As", 0.6169, 0.8832, 0.0343], ["As", 0.8736, 0.638, 0.0411], ["Ga", 0.0262, 0.2392, 0.9957], ["Ga", 0.2307, 0.0189, 0.9999], ["Ga", 0.0337, 0.7445, 0.002], ["Ga", 0.2242, 0.5306, 0.0025], ["Ga", 0.4964, 0.2324, 0.0047], ["Ga", 0.7458, 0.0284, 0.9768], ["Ga", 0.4924, 0.722, 0.9944], ["Ga", 0.7208, 0.5414, 0.9978], ["N", 0.2886, 0.418, 0.8749], ["O", 0.5727, 0.5094, 0.7328], ["Dy", 0.9412, 0.1788, 0.8905], ["O", 0.0324, 0.942, 0.718], ["Ta", 0.6015, 0.3829, 0.6911], ["Dy", 0.1538, 0.5965, 0.6209], ["O", 0.1235, 0.123, 0.474], ["O", 0.6045, 0.1301, 0.9736], ["O", 0.4505, 0.4119, 0.6623], ["O", 0.231, 0.4053, 0.7021], ["Dy", 0.4351, 0.9631, 0.5447], ["Dy", 0.9282, 0.6606, 0.8252], ["Dy", 0.9183, 0.9094, 0.618], ["O", 0.4038, 0.6999, 0.9413], ["O", 0.1985, 0.4307, 0.7845], ["Dy", 0.6867, 0.2898, 0.9311], ["O", 0.8093, 0.1462, 0.9381], ["Ta", 0.3738, 0.5441, 0.909], ["Ta", 0.8573, 0.2162, 0.7211], ["Dy", 0.283, 0.2766, 0.5626], ["N", 0.0022, 0.4546, 0.6021], ["Dy", 0.9254, 0.9848, 0.8049], ["O", 0.7752, 0.8911, 0.9439], ["Dy", 0.0091, 0.2419, 0.6266], ["Dy", 0.7756, 0.3471, 0.813], ["Dy", 0.0082, 0.7428, 0.7232], ["O", 0.1481, 0.1437, 0.9749], ["Ta", 0.311, 0.277, 0.6777], ["N", 0.5314, 0.5045, 0.8892], ["O", 0.8741, 0.3717, 0.4786], ["N", 0.2481, 0.1395, 0.7105], ["O", 0.3341, 0.6448, 0.6401], ["Ta", 0.5718, 0.5486, 0.8321], ["Dy", 0.398, 0.772, 0.6874], ["O", 0.3058, 0.9486, 0.9548], ["O", 0.3711, 0.8828, 0.4798], ["O", 0.1277, 0.17, 0.8691], ["O", 0.4106, 0.5495, 0.8079], ["Dy", 0.9934, 0.7342, 0.5237], ["O", 0.3398, 0.1487, 0.8843], ["O", 0.2727, 0.3284, 0.4945], ["O", 0.6277, 0.6538, 0.9701], ["O", 0.8831, 0.0011, 0.5614], ["Dy", 0.4363, 0.2934, 0.848], ["O", 0.9675, 0.3159, 0.6895], ["O", 0.6319, 0.6511, 0.4662], ["Ta", 0.1798, 0.003, 0.7353], ["Ta", 0.1885, 0.5185, 0.8341], ["Dy", 0.7584, 0.9469, 0.7033], ["O", 0.0323, 0.852, 0.9562], ["O", 0.2738, 0.0711, 0.563], ["O", 0.482, 0.8368, 0.7566], ["O", 0.9077, 0.5868, 0.7515], ["O", 0.7687, 0.7621, 0.5978], ["Dy", 0.047, 0.4462, 0.7313], ["Dy", 0.7232, 0.9893, 0.5246], ["O", 0.5824, 0.3779, 0.8135], ["Dy", 0.2332, 0.2752, 0.9262], ["O", 0.5806, 0.955, 0.8965], ["Ta", 0.9334, 0.413, 0.5504], ["O", 0.5638, 0.6526, 0.5916], ["N", 0.5675, 0.0278, 0.805], ["O", 0.5368, 0.044, 0.4967], ["O", 0.0311, 0.4969, 0.8528], ["Dy", 0.2515, 0.0377, 0.6336], ["O", 0.8629, 0.1128, 0.6719], ["O", 0.2656, 0.4949, 0.5676], ["O", 0.8537, 0.5788, 0.5487], ["O", 0.0412, 0.5103, 0.5048], ["O", 0.576, 0.4716, 0.5158], ["Ta", 0.6077, 0.8518, 0.7955], ["O", 0.256, 0.9061, 0.6895], ["O", 0.7974, 0.8008, 0.4987], ["O", 0.9247, 0.3039, 0.7693], ["O", 0.7133, 0.4901, 0.6678], ["O", 0.9487, 0.9861, 0.8774], ["O", 0.7014, 0.956, 0.6343], ["O", 0.7198, 0.8081, 0.7545], ["O", 0.0534, 0.5918, 0.6807], ["O", 0.954, 0.8097, 0.7865], ["Dy", 0.934, 0.4782, 0.9168], ["O", 0.0265, 0.3202, 0.9405], ["O", 0.7813, 0.4498, 0.9554], ["Dy", 0.4371, 0.5136, 0.6019], ["O", 0.262, 0.9245, 0.8601], ["O", 0.0259, 0.9162, 0.4975], ["O", 0.7124, 0.2952, 0.7297], ["N", 0.0453, 0.7541, 0.8787], ["O", 0.0658, 0.0458, 0.6147], ["O", 0.8301, 0.0725, 0.7525], ["O", 0.0281, 0.258, 0.5536], ["Dy", 0.726, 0.6358, 0.7186], ["O", 0.4659, 0.9129, 0.6204], ["Ta", 0.6609, 0.0525, 0.8532], ["O", 0.8236, 0.7032, 0.8922], ["O", 0.5976, 0.7507, 0.6728], ["Ta", 0.6108, 0.8072, 0.6148], ["O", 0.4157, 0.2483, 0.9538], ["O", 0.7449, 0.9051, 0.8374], ["O", 0.6343, 0.2463, 0.6502], ["Ta", 0.2356, 0.0764, 0.8368], ["N", 0.0247, 0.7404, 0.5951], ["O", 0.7913, 0.348, 0.5699], ["Dy", 0.3721, 0.4848, 0.7435], ["O", 0.8005, 0.1458, 0.8378], ["O", 0.1064, 0.0596, 0.793], ["O", 0.4552, 0.3289, 0.5763], ["O", 0.3061, 0.4643, 0.9572], ["O", 0.4183, 0.1417, 0.6478], ["O", 0.2831, 0.6495, 0.8723], ["O", 0.1819, 0.7053, 0.4968], ["Dy", 0.0634, 0.0656, 0.5415], ["Dy", 0.2143, 0.8023, 0.9149], ["Dy", 0.2317, 0.5187, 0.5019], ["Dy", 0.4487, 0.0937, 0.7487], ["Ta", 0.9328, 0.8406, 0.9073], ["O", 0.1237, 0.6321, 0.973], ["O", 0.1572, 0.6589, 0.802], ["O", 0.459, 0.2815, 0.7247], ["Ta", 0.5763, 0.095, 0.6389], ["O", 0.7422, 0.5452, 0.8211], ["O", 0.7302, 0.1758, 0.5006], ["O", 0.3433, 0.1734, 0.8043], ["O", 0.5961, 0.8513, 0.5516], ["O", 0.8551, 0.7682, 0.6815], ["Dy", 0.335, 0.7525, 0.7998], ["O", 0.8315, 0.3472, 0.8813], ["O", 0.5855, 0.194, 0.8805], ["O", 0.5924, 0.0988, 0.5774], ["N", 0.5589, 0.7288, 0.8343], ["O", 0.5864, 0.0386, 0.6995], ["O", 0.3238, 0.6668, 0.7372], ["Dy", 0.6253, 0.2879, 0.5453], ["Dy", 0.6812, 0.6581, 0.5343], ["Dy", 0.8827, 0.6149, 0.6219], ["O", 0.2963, 0.9522, 0.7756], ["Dy", 0.6507, 0.7699, 0.9095], ["Dy", 0.4513, 0.0612, 0.9304], ["N", 0.2115, 0.251, 0.6304]]}, "definitions": "The barrier for holes is the channel's valence edge less the insulator's, and that for electrons is the insulator's conduction edge less the channel's. By our own rule, the glass's valence edge passes over one filled level for every 20 anions, which in oxides usually puts it 0.2 to 0.7 eV under the highest, and with nitrogen can put it further. Its conduction edge passes over up to as many empty levels that are spread over fewer than ten atoms.", "run_times": ["r²SCAN and HSE06 on the channel's crystal in our DFT code (8 atoms): 46 s on 16 vCPUs (Intel Xeon).", "melt, quench and vibrations of the glass with PET-MAD, 6 runs (98 atoms): 802 to 1,254 s each on 4 vCPUs (Intel Xeon).", "r²SCAN relaxation of the glass in our DFT code, 6 runs (98 atoms): 187 to 1,142 s each on 16 vCPUs (AMD EPYC, Intel Xeon).", "levels of the glass in our DFT code, once with HSE06 and twice with dielectric-dependent PBE0, 6 runs (98 atoms): 209 to 432 s each on 16 vCPUs (AMD EPYC, Intel Xeon).", "melt and quench of the insulator on the channel with PET-MAD, 10 runs (227 atoms): 581 to 1,130 s each on 16 vCPUs (AMD EPYC, Intel Xeon).", "r²SCAN relaxation of the stack in our DFT code, 10 runs (227 atoms): 309 to 1,082 s each on 16 vCPUs (AMD EPYC, Intel Xeon)."]}